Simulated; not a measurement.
{"formula": "CaTi2Al20", "space_group": "Fd-3m", "property": "electric field gradients and quadrupole couplings", "method": {"name": "r²SCAN", "program": "dft", "known_error": "In our tests on 74 crystals, 83 quadrupole couplings of various elements lay typically 10% from the measured ones, and within 25% four times in five, though small ones can be far off."}, "notes": ["The gradients are for atoms at rest. Vzz is the tensor's principal value of largest size. A coupling is the size of eQVzz/h, for the isotope's tabulated quadrupole moment Q (Stone, IAEA, INDC(NDS)-0833, 2021). A site's number counts its element's sites in the structure's order."], "caution": "Some of these results are doubtful; see the notes after them.", "structure": {"origin_choice": 2, "cell": {"a": 14.601}, "sites": [["Ca", "8a", 0.125, 0.125, 0.125], ["Ti", "16d", 0.5, 0.5, 0.5], ["Al", "16c", 0, 0, 0], ["Al", "48f", 0.4863, 0.125, 0.125], ["Al", "96g", 0.0593, 0.0593, 0.325]], "relaxed_in": "r²SCAN", "starting_structure": "a guess, made by putting other elements into another crystal's structure, and relaxing or resizing it with learned potentials"}, "values": {"sites": {"Ca": {"Vzz_1e21_V_per_m2": 0.0}, "Ti": {"Vzz_1e21_V_per_m2": -3.03, "asymmetry": 0.0, "isotope": "49Ti", "quadrupole_coupling_size_MHz": 18.1, "highest_NQR_line_MHz": 3.88}, "Al1": {"Vzz_1e21_V_per_m2": -0.49, "asymmetry": 0.0, "Vzz_axis": "along ⟨111⟩ (towards a neighbouring Ca)", "isotope": "27Al", "quadrupole_coupling_size_MHz": 1.75, "highest_NQR_line_MHz": 0.524}, "Al2": {"Vzz_1e21_V_per_m2": -3.88, "asymmetry": 0.15, "Vzz_axis": "along ⟨110⟩ (towards a neighbouring Ti)", "isotope": "27Al", "quadrupole_coupling_size_MHz": 13.8, "highest_NQR_line_MHz": 4.11}, "Al3": {"Vzz_1e21_V_per_m2": 1.86, "asymmetry": 0.21, "Vzz_axis": "along ⟨110⟩", "isotope": "27Al", "quadrupole_coupling_size_MHz": 6.58, "highest_NQR_line_MHz": 1.96}}}, "ground_state": {"method": "r²SCAN", "program": "dft", "energy_above_hull_meV_per_atom": 0, "magnetic_order": "none"}, "notes_on_the_results": {"notes": ["At Al1, a coarser mesh of k-points changes the gradient by 16%.", "By Löwdin's projections, Al1's p orbital along the axis of Vzz holds 0.68 electrons, and the two across it 0.62 each on average; Al2's p orbital along the axis of Vzz holds 0.84 electrons, and the two across it 0.65 each on average; Al3's p orbital along the axis of Vzz holds 0.66 electrons, and the two across it 0.74 each on average. These counts move charge from anions to cations, so they compare only between sites with like neighbours, and to about 0.03 electron. In our tests an imbalance of under 0.2 electron followed the gradient poorly.", "At Ti, a coarser mesh of k-points may change the gradient by up to a quarter, or by 0.04 × 10²¹ V/m² where it is small."]}, "run_times": {"this_property": ["r²SCAN single point with electric field gradients, 2 runs (46 atoms): 8 s (4×4×4 k-mesh) and 11 s (5×5×5 k-mesh) on 16 vCPUs (AMD EPYC).", "r²SCAN single point (46 atoms, 5×5×5 k-mesh): 15 s on 16 vCPUs (AMD EPYC).", "Together these used 9.1 vCPU-minutes."]}}